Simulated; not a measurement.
{"formula": "HfZr3S8", "space_group": "R-3m", "property": "phonon spectrum", "method": {"name": "harmonic phonons by finite displacements in r²SCAN+rVV10", "program": "The DFT code for the forces and phonopy 4.13 for the interpolation, with our own scripts for the force constants and sums", "known_error": "In our tests of r²SCAN on insulators without moments, the highest optical frequency at Γ, without any longitudinal shift, was typically 1.3% from the measured one (91 crystals) and the entropy at 298 K 1.2% (62), with nine in ten within about 6 and 4%, but one soft polar mode was 30% too low."}, "notes": ["The force constants are from frozen waves at 4 distinct wavevectors, on a superlattice that is at least 14 Å across.", "The LO–TO splitting is from Born charges and ε∞ found by perturbation theory with r²SCAN.", "The optical frequencies at Γ are without the shift of the longitudinal modes.", "The sums over the modes are given whether or not the crystal survives to each temperature, and leave out anharmonicity and thermal expansion.", "An instability between the calculated wavevectors could be missed, as could a weak one to a uniform strain.", "The Debye temperature is that of a Debye spectrum with the same mean frequency, and can lie far from the usual one, which rests on the sound waves.", "The dispersion's lines are in the reciprocal axes of the conventional cell, and run from Γ up to the wave that doubles the primitive cell. A point with * is interpolated, which is least sure for the lowest branches, and can make a real mode imaginary. At ζ = 0 the longitudinal modes have their shift for that direction.", "Wavevectors q are in the reciprocal axes of the conventional cell.", "The values leave out spin–orbit coupling.", "The remaining notes are on the crystal's structure and ground state.", "The gap in r²SCAN+rVV10 is typically 20 to 30% too narrow, by our tests."], "structure": {"cell": {"a": 7.334, "c": 18.008}, "sites": [["Hf", "3a", 0, 0, 0], ["Zr", "9e", 0.5, 0, 0], ["S", "6c", 0, 0, 0.2533], ["S", "18h", 0.1653, 0.8347, 0.0798]], "relaxed_in": "r²SCAN+rVV10", "starting_structure": "a calculated one from the Alexandria database"}, "values": {"has_imaginary_modes": false, "highest_frequency_cm-1": 349, "optical_frequencies_at_gamma_cm-1": [56, 61, 61, 96, 96, 103, 158, 158, 176, 176, 188, 205, 205, 210, 242, 244, 244, 256, 256, 261, 264, 264, 273, 273, 273, 319, 319, 321, 325, 330, 330, 330, 332], "highest_longitudinal_frequency_at_gamma_cm-1": 345, "frequencies_at_zone_boundary_cm-1": {"q = (0, 0, 3/2)": [17, 17, 48, 60, 62, 62, 96, 96, 103, 162, 162, 177, 177, 189, 203, 203, 208, 245, 247, 247, 255, 255, 262, 265, 265, 281, 281, 281, 313, 313, 318, 321, 328, 328, 330, 348], "q = (1/2, 0, 1/2)": [43, 46, 57, 59, 70, 81, 109, 141, 144, 144, 164, 186, 188, 190, 237, 239, 243, 246, 246, 248, 249, 249, 257, 259, 289, 295, 299, 301, 302, 309, 315, 317, 321, 324, 334, 349], "q = (0, 1/2, 1)": [48, 53, 58, 58, 71, 82, 107, 139, 141, 142, 167, 189, 190, 192, 233, 236, 246, 247, 249, 249, 251, 251, 256, 258, 292, 297, 305, 308, 309, 310, 313, 315, 320, 320, 326, 330]}, "dispersion_cm-1": {"(ζ, 0, 0)": {"ζ = 0": [0, 0, 0, 56, 61, 61, 96, 96, 103, 158, 175, 176, 188, 205, 205, 210, 242, 244, 244, 257, 257, 261, 263, 264, 273, 273, 273, 315, 319, 321, 325, 330, 330, 330, 332, 342], "ζ = 3/4*": [45, 45, 57, 60, 61, 79, 93, 112, 119, 167, 169, 175, 186, 198, 220, 223, 245, 246, 249, 253, 253, 254, 258, 261, 267, 282, 286, 287, 309, 313, 315, 316, 328, 331, 334, 342], "ζ = 3/2": [48, 53, 58, 58, 71, 82, 107, 139, 141, 142, 167, 189, 190, 192, 233, 236, 246, 247, 249, 249, 251, 251, 256, 258, 292, 297, 305, 308, 309, 310, 313, 315, 320, 320, 326, 330]}, "(ζ, ζ, 0)": {"ζ = 0": [0, 0, 0, 56, 61, 61, 96, 96, 103, 158, 175, 176, 188, 205, 205, 210, 242, 244, 244, 257, 257, 261, 263, 264, 273, 273, 273, 315, 319, 321, 325, 330, 330, 330, 332, 342], "ζ = 1/3*": [44, 52, 54, 55, 85, 86, 99, 139, 140, 152, 176, 177, 209, 211, 211, 243, 244, 246, 247, 248, 248, 250, 256, 258, 296, 297, 302, 304, 304, 312, 312, 315, 322, 323, 325, 335], "ζ = 1/2": [48, 53, 58, 58, 71, 82, 107, 139, 141, 142, 167, 189, 190, 192, 233, 236, 246, 247, 249, 249, 251, 251, 256, 258, 292, 297, 305, 308, 309, 310, 313, 315, 320, 320, 326, 330]}, "(0, 0, ζ)": {"ζ = 0": [0, 0, 0, 56, 61, 61, 96, 96, 103, 158, 158, 176, 176, 188, 205, 205, 210, 242, 244, 244, 257, 257, 261, 264, 264, 273, 273, 273, 319, 319, 325, 328, 330, 330, 332, 345], "ζ = 3/4*": [11, 11, 35, 58, 62, 62, 96, 96, 103, 160, 160, 177, 177, 188, 204, 204, 209, 244, 245, 245, 256, 256, 261, 264, 264, 277, 277, 277, 316, 316, 321, 325, 329, 329, 331, 347], "ζ = 3/2": [17, 17, 48, 60, 62, 62, 96, 96, 103, 162, 162, 177, 177, 189, 203, 203, 208, 245, 247, 247, 255, 255, 262, 265, 265, 281, 281, 281, 313, 313, 318, 321, 328, 328, 330, 348]}}, "density_of_states": {"bin_width_cm-1": 20, "percent_of_modes": [0, 1, 9, 4, 4, 3, 2, 3, 5, 5, 4, 3, 21, 3, 8, 13, 10, 1]}, "mean_frequency_cm-1": 217, "mean_frequency_by_element_cm-1": {"Hf": 108, "Zr": 154, "S": 253}, "debye_temperature_of_the_mean_frequency_K": 415, "widest_gap_cm-1": 0, "zero_point_energy_meV_per_atom": 40.3, "vibrational_free_energy_meV_per_atom": {"50 K": 40, "100 K": 37, "200 K": 21, "298 K": -4, "600 K": -123, "1000 K": -339}, "vibrational_entropy_J_per_K_mol_atoms": {"50 K": 3.2, "100 K": 8.9, "200 K": 20.3, "298 K": 28.8, "600 K": 45.3, "1000 K": 57.9}, "isochoric_heat_capacity_J_per_K_mol_atoms": {"50 K": 5.1, "100 K": 12.2, "200 K": 20.0, "298 K": 22.5, "600 K": 24.3, "1000 K": 24.7}, "isochoric_specific_heat_at_298_K_J_per_g_K": 0.381, "mean_on_site_force_constant_N_per_m": {"Hf": 183, "Zr": 175, "S": 130}, "rms_displacement_along_one_axis_at_298_K_Å": {"Hf": 0.103, "Zr": 0.111, "S": 0.102}, "rms_displacement_along_one_axis_at_0_K_Å": {"Hf": 0.036, "Zr": 0.043, "S": 0.051}, "rms_displacement_by_axis_at_298_K_Å": {"Hf": {"c": 0.138, "perpendicular to c": 0.081}, "Zr": {"c": 0.153, "perpendicular to c": 0.082}, "S": {"c": 0.115, "perpendicular to c": 0.095}}}, "ground_state": {"method": "r²SCAN+rVV10", "program": "dft", "energy_above_hull_meV_per_atom": 8, "magnetic_order": "none"}, "notes_on_the_results": {"notes": ["The zone's boundary is listed only where a wave doubles the cell. The softest mode there has 40% of its kinetic energy on Zr, 34% on S and 26% on Hf, and moves the atoms mostly perpendicular to c.", "The spectrum has no gap wider than 6 cm⁻¹.", "The remaining notes are on the crystal's structure and ground state.", "The crystal's relaxation began in space group C2/m with 12 atoms in the primitive cell, and ended within 0.03 Å of the higher symmetry of space group R-3m."]}, "run_times": {"this_property": ["r²SCAN+rVV10 single point (12 atoms, 128 k-points): 17 s on 4 vCPUs (Intel Xeon).", "r²SCAN+rVV10 single point, 40 runs: from 9 s (12 atoms, 128 k-points) to 36 s (24 atoms, 64 k-points) on 16 vCPUs, summing to 14 min.", "r²SCAN DFPT permittivity and Born charges with their ground state (12 atoms, 72 k-points, 6×6×6 k-mesh for the density and further k-points of its own for the field's response): 76 s on 16 vCPUs (AMD EPYC).", "phonopy, phonon spectrum and thermal properties from given force constants (12 atoms): 5 s on 4 vCPUs (AMD EPYC).", "phonopy, phonon density of states from given force constants (12 atoms): 3 s on 4 vCPUs (AMD EPYC).", "phonopy, phonon dispersion from given force constants (12 atoms): 2 s on 4 vCPUs (AMD EPYC).", "Together these used 4.0 vCPU-hours."]}}